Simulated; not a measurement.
{"formula": "MnFeS2", "space_group": "P-4m2", "property": "piezoelectric response", "method": {"name": "r²SCAN+U+rVV10 (U = 2.5 eV on Fe and 1.7 eV on Mn), from the Berry phases and stresses of strained cells, the Born charges and the vibrations at Γ, at 0 K", "program": "dft", "known_error": "In our tests of r²SCAN on three crystals like wurtzite, d₃₃ was 2 to 20% from the measured one, and a soft crystal's coefficients, or those whose electrons' and atoms' parts largely cancel, can be much further off; none of those tests was on a magnet or was in r²SCAN+U+rVV10."}, "notes": ["The coefficients are the independent ones of one domain, in Voigt's notation, with x along a and y in the plane of a and b. e is for a held strain, and d for a free crystal. Both change sign in the inverted crystal.", "The remaining notes are on the crystal's structure and ground state.", "r²SCAN's large moments can open a gap in a chalcogenide or pnictide of Fe, Co or Ni that is really a metal, as FeSe is, though a real gap may also be over twice as wide.", "r²SCAN+rVV10 can choose the wrong magnetic order, or give one to a crystal that really has none."], "caution": "The crystal's structure or ground state is in some doubt; see the notes after the results.", "structure": {"cell": {"a": 3.99, "c": 4.768}, "sites": [["Mn", "1a", 0, 0, 0], ["Fe", "1b", 0.5, 0.5, 0], ["S", "2g", 0, 0.5, 0.2588]], "relaxed_in": "r²SCAN+rVV10", "starting_structure": "a calculated one from the Alexandria database"}, "values": {"largest_longitudinal_e_C_per_m2": null, "largest_longitudinal_d_pC_per_N": null, "largest_shear_d_pC_per_N": null, "size_of_hydrostatic_d_pC_per_N": null, "largest_longitudinal_g_mV_m_per_N": null, "largest_thickness_coupling_k2_percent": null, "largest_shear_thickness_coupling_k2_percent": null, "largest_clamped_film_e31f_C_per_m2": null, "largest_harvesting_figure_GPa": null, "e_C_per_m2": null, "d_pC_per_N": null}, "ground_state": {"method": "r²SCAN+rVV10", "program": "dft", "energy_above_hull_meV_per_atom": 111, "magnetic_order": "ferrimagnetic"}, "notes_on_the_results": {"notes": ["No reliable coefficients were found. In r²SCAN+rVV10 the gap is under 0.3 eV, so the crystal was relaxed again in r²SCAN+U+rVV10, with a U of 2.5 eV on Fe and 1.7 eV on Mn. These results are for that crystal, and the structure that is given is the one from which it began. The new cell is 2.5% larger, and its gap on the k-mesh is 1.40 eV. With the atoms free, the lowest eigenvalue of the elastic constants, which counts a shear's constant twice, is −5.8 GPa, and still −1.9 GPa with the vibrations and strains stiffened by their likely error, so in this method the structure is mechanically unstable. The lowest eigenvalue belongs to a strain in the proportions ε₁ = 1, ε₂ = −1, with x along a and y in the plane of a and b. What the strained cells gave in r²SCAN+U+rVV10 follows. Those numbers are for a cell that is held in this shape, and don't count as results. Elastic constants, with the atoms free and no field: C₁₁ = 60.9, C₁₂ = 66.7, C₁₃ = 23.4, C₃₃ = 25.7, C₄₄ = 20.8 and C₆₆ = 48.7 GPa. Piezoelectric stress coefficients, with x along a and y in the plane of a and b: e₁₅ = −0.17 and e₃₁ = 0.00 C/m².", "The remaining notes are on the crystal's structure and ground state.", "The crystal's relaxation moved far from the starting structure.", "Another structure of this formula, one from Alexandria in space group P4/mmm, lies 26 meV per atom below the crystal."]}, "run_times": {"this_property": ["r²SCAN+U+rVV10 single point, 4 runs (4 atoms, spin-polarised): from 4 s to 6 s (both of those: 108 k-points) on 4 vCPUs (AMD EPYC), summing to 18 s.", "r²SCAN+U+rVV10 search for the lowest filling of the orbitals, 2 runs (4 atoms, spin-polarised, light settings): 4 s (36 k-points) and 23 s (32 k-points) on 4 vCPUs (AMD EPYC).", "r²SCAN+U+rVV10 relaxation, 3 runs (4 atoms, spin-polarised): from 7 s (108 k-points, 2 steps) to 16 s (432 k-points, 5 steps) on 4 vCPUs (AMD EPYC), summing to 32 s.", "r²SCAN+U+rVV10 single point with band energies, 3 runs (4 atoms, 432 k-points, spin-polarised): from 10 s (bands at 9 k-points) to 12 s (bands at 88 k-points) on 4 vCPUs (AMD EPYC), summing to 33 s.", "r²SCAN+U+rVV10 finite-difference Γ-point phonons with their ground state (4 atoms, 200 k-points, spin-polarised): 45 s on 16 vCPUs (AMD EPYC).", "r²SCAN+U+rVV10 single point with Berry-phase polarisation, 13 runs (4 atoms, spin-polarised): from 8 s to 30 s (both of those: 7×7×7 k-mesh) on 4 vCPUs (AMD EPYC), summing to 3.4 min.", "HSE06 single point (4 atoms, 48 k-points, spin-polarised): 27 s on 16 vCPUs (Intel Xeon).", "HSE06 DFPT permittivity and Born charges with their ground state (4 atoms, 48 k-points, further k-points of its own for the field's response, spin-polarised): 72 s on 16 vCPUs (Intel Xeon).", "Together these used 59 vCPU-minutes."]}}